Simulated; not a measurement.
{"material": "amorphous SiO₂/largely crystalline HfO₂ with an oxide layer of 50% Rb and 50% Zr", "family": "dipole layers between amorphous silica and largely crystalline hafnia", "design": {"dopant": "Rb", "codopant": "Zr", "share": 50}, "added_cations_1e14_per_cm2": {"Rb": 3.63, "Zr": 3.63}, "method": "Learned potentials made this structure. NEP89 quenched the two films, and PET-MAD relaxed them, and then, with every mass set to 25 u, melted the middle of the stack at 5000 K, held it at 3200 K for 4.5 ps, cooled it to 1400 K in 9 ps and then to 100 K, and relaxed it. r²SCAN at 500 eV (PAW, Γ point, dipole correction) then relaxed it for up to 12 steps, towards 0.12 eV/Å. Atoms tagged 0 stayed where the potentials put them, and those tagged 2 moved as one body. The undoped stacks' and crystalline oxides' values were calculated beforehand in the DFT code, with the same PAW files. A threshold shift is the vacuum step of a blank, which is the same stack with a layer of HfO₂, less this stack's.", "check_against_measurements": "This method missed its check: for six elements, differences between mean shifts were 0.32 V off, where 0.25 was allowed and predicting no change gives 0.44. That supports a large change's direction, and not its size. The other quantities are unchecked. No measured shift was compared for Rb. No measured shift was compared for Zr.", "limits": "There is no silicon channel, gate metal or fixed charge, and the layer was put at the interface by hand. The potentials have no explicit long-range electrostatics. PET-MAD's energies favour large dipoles more than r²SCAN's do, so it probably exaggerates differences between layers. The slab's free faces can set its gap. The melt's height is fixed by an assumed volume for each oxide, which the added thickness mostly repeats.", "note": "This is one small glass. Its step scatters from glass to glass by 0.6 to 1.2 V, depending on the layer, so only the mean of many is a prediction. A state's shares are as the DFT code divides it among the atoms, and another division would give other shares.", "zero_of_the_shifts": "The blank only adds HfO₂ to HfO₂, which should shift nothing, yet its vacuum step lies 0.26 ± 0.05 V from that of the stack with no layer, for an unknown cause. So the zero of these shifts is unsure by about that much, and those from the blank were mostly more negative than the measured ones.", "threshold_shift_of_all_cells_V": {"mean": -1.13, "standard_error": 0.084, "cells": 127, "mean_from_the_stack_with_no_layer": -0.869}, "r2SCAN": {"vacuum_step_hafnia_less_silica_eV": 0.453, "slab_gap_eV": 3.556, "highest_filled_state_shares": {"O": 0.95, "Si": 0.0, "Hf": 0.05, "Zr": 0.0, "Rb": 0.0}, "lowest_empty_state_shares": {"O": 0.7, "Si": 0.22, "Hf": 0.0, "Zr": 0.01, "Rb": 0.06}, "threshold_shift_V": -1.598, "largest_force_left_eV_per_angstrom": 0.078, "dopants": {"Rb": {"effective_coordination_number": 5.38, "oxygen_bond_angstrom": 2.935, "share_of_its_oxygens_on_Si": 0.63, "share_of_its_oxygens_on_Hf": 0.32}, "Zr": {"effective_coordination_number": 4.62, "oxygen_bond_angstrom": 2.036, "share_of_its_oxygens_on_Si": 0.17, "share_of_its_oxygens_on_Hf": 0.78}}, "Si_O_Si_bridges": 46, "oxygens_on_one_Si": 4, "O_O_bonds": 0}, "structure_from_the_learned_potentials": {"cell_angstrom": [10.5, 10.5, 29.0], "elements": "O O O O O O O O O Si O O Si Si O Si Si Si O O O O O O O Si O O O O O Si O O O O O O O O O O Si Si Si O Si O O O Si O O O Si Si O O Si Si Si O Si O Si Si O O Si O Si Si O Hf O O Hf Hf Hf O O Hf Hf O O O O Hf O O O O Hf Hf Hf Hf Hf O O O O Hf Hf O O O Hf O Hf O O O Hf Hf O O Hf O O Hf O Hf O O O Hf Hf O O O O O O Hf O O O O O O O O O O O O Zr Rb O O Rb O Zr O Zr O Zr Rb O Rb O O", "tags": "011011101101010001010010001001110010000111001101111111010001000001001111211122121221111211221111112221122222122211212222221212211111221222121111111111111111111111", "positions_angstrom": [[2.528, 2.356, 7.576], [2.797, 8.064, 10.845], [9.286, 0.617, 10.157], [9.384, 2.866, 5.303], [1.431, 2.029, 9.804], [1.309, 3.907, 13.887], [9.814, 9.562, 12.918], [5.701, 1.542, 7.961], [4.253, 2.127, 10.131], [1.659, 7.775, 9.742], [9.777, 0.232, 5.573], [0.159, 4.235, 11.622], [1.121, 2.605, 8.35], [9.511, 0.679, 13.264], [4.651, 5.591, 5.033], [5.046, 5.304, 8.188], [5.757, 1.38, 6.348], [9.74, 9.648, 9.579], [10.267, 6.33, 7.389], [5.314, 8.682, 18.52], [6.161, 8.542, 7.691], [0.676, 4.146, 8.193], [4.614, 9.272, 12.379], [8.3, 8.687, 6.021], [2.06, 7.514, 8.174], [2.782, 2.344, 5.957], [2.825, 0.216, 11.097], [6.246, 7.569, 5.248], [6.214, 5.723, 7.156], [1.068, 6.368, 10.301], [0.731, 9.11, 9.831], [10.257, 5.688, 10.972], [2.756, 3.814, 5.269], [6.211, 10.37, 5.874], [8.203, 1.243, 12.425], [10.495, 1.789, 7.508], [9.468, 9.701, 8.027], [2.093, 6.323, 5.864], [4.251, 1.66, 5.735], [4.51, 9.33, 9.568], [6.946, 2.168, 10.223], [6.396, 7.656, 10.245], [6.706, 8.83, 6.194], [8.045, 3.649, 5.89], [3.779, 9.371, 11.064], [6.89, 10.189, 10.822], [3.29, 5.213, 5.852], [7.602, 8.225, 12.542], [0.23, 1.685, 12.77], [4.612, 6.663, 8.944], [2.771, 1.756, 10.681], [5.57, 4.06, 9.074], [8.799, 8.539, 10.266], [9.772, 6.779, 12.082], [1.117, 7.121, 6.903], [7.86, 0.983, 10.855], [1.428, 1.684, 5.308], [7.371, 4.934, 5.061], [9.78, 4.975, 8.155], [0.962, 3.133, 12.533], [6.162, 5.963, 5.55], [6.855, 2.518, 5.913], [9.676, 9.382, 6.457], [8.59, 4.231, 7.33], [10.389, 1.69, 5.877], [5.398, 8.085, 9.039], [3.717, 4.89, 7.382], [0.492, 8.458, 6.211], [7.363, 8.649, 11.01], [9.294, 5.326, 9.688], [5.613, 2.454, 9.296], [9.154, 8.002, 13.027], [3.575, 9.052, 23.967], [3.694, 4.578, 18.372], [0.005, 2.771, 19.465], [2.864, 2.85, 18.742], [1.826, 2.651, 23.536], [1.827, 7.9, 23.534], [10.34, 4.38, 18.133], [7.078, 6.611, 23.903], [7.404, 0.092, 20.204], [3.575, 5.236, 22.436], [5.326, 7.899, 23.535], [3.525, 2.177, 15.378], [9.159, 0.408, 18.021], [2.078, 8.157, 18.155], [6.685, 0.752, 17.582], [0.08, 10.486, 22.436], [8.592, 5.752, 18.15], [1.738, 5.498, 18.377], [0.074, 3.801, 23.96], [5.325, 9.366, 22.147], [1.741, 1.582, 19.779], [7.175, 9.444, 18.48], [5.36, 7.066, 19.905], [0.177, 9.452, 18.528], [7.005, 4.345, 18.58], [4.111, 10.462, 16.969], [0.077, 6.612, 23.903], [3.578, 1.361, 23.909], [1.827, 4.115, 22.145], [3.505, 9.59, 18.681], [5.049, 1.672, 16.677], [8.829, 9.37, 22.143], [1.828, 1.389, 21.955], [8.83, 6.641, 21.949], [8.826, 2.649, 23.529], [0.077, 9.053, 23.96], [8.794, 1.51, 19.864], [7.074, 3.8, 23.956], [5.323, 1.387, 21.949], [7.078, 1.36, 23.9], [8.842, 6.878, 19.925], [1.852, 6.84, 19.914], [5.326, 6.638, 21.951], [0.225, 8.035, 20.022], [5.325, 2.65, 23.53], [8.826, 4.118, 22.142], [8.832, 1.39, 21.947], [0.076, 5.235, 22.434], [1.829, 6.637, 21.951], [7.077, 10.484, 22.434], [0.067, 0.241, 20.285], [3.576, 3.802, 23.962], [0.014, 5.758, 16.43], [7.075, 5.235, 22.434], [3.576, 10.484, 22.44], [10.44, 5.467, 20.186], [8.926, 8.324, 18.454], [2.521, 7.517, 14.949], [3.589, 5.427, 20.243], [3.373, 0.302, 20.241], [1.829, 9.364, 22.143], [8.828, 7.902, 23.531], [7.101, 5.513, 20.299], [3.576, 6.61, 23.906], [0.077, 1.36, 23.906], [5.324, 4.116, 22.14], [3.531, 7.997, 20.157], [7.077, 9.051, 23.96], [6.539, 1.908, 15.363], [0.646, 3.053, 16.836], [8.474, 3.334, 17.344], [7.122, 8.007, 20.082], [2.464, 2.756, 11.936], [7.369, 8.517, 16.565], [2.095, 3.491, 15.661], [5.232, 1.53, 13.004], [0.149, 8.508, 16.603], [7.476, 2.945, 19.803], [5.273, 8.401, 14.907], [1.697, 0.263, 18.235], [8.215, 1.549, 16.441], [5.408, 5.795, 18.328], [1.697, 6.894, 16.498], [9.116, 7.45, 14.499], [8.978, 7.386, 16.499], [1.852, 10.215, 14.997], [9.315, 0.867, 14.838], [3.105, 6.091, 12.718], [5.331, 3.339, 17.796], [3.105, 5.047, 16.378]]}, "structure_after_r2SCAN": {"cell_angstrom": [10.5, 10.5, 29.0], "elements": "O O O O O O O O O Si O O Si Si O Si Si Si O O O O O O O Si O O O O O Si O O O O O O O O O O Si Si Si O Si O O O Si O O O Si Si O O Si Si Si O Si O Si Si O O Si O Si Si O Hf O O Hf Hf Hf O O Hf Hf O O O O Hf O O O O Hf Hf Hf Hf Hf O O O O Hf Hf O O O Hf O Hf O O O Hf Hf O O Hf O O Hf O Hf O O O Hf Hf O O O O O O Hf O O O O O O O O O O O O Zr Rb O O Rb O Zr O Zr O Zr Rb O Rb O O", "tags": "011011101101010001010010001001110010000111001101111111010001000001001111211122121221111211221111112221122222122211212222221212211111221222121111111111111111111111", "positions_angstrom": [[2.528, 2.356, 7.576], [2.801, 8.07, 10.83], [9.274, 0.618, 10.144], [9.384, 2.866, 5.303], [1.452, 2.007, 9.793], [1.436, 3.864, 13.948], [9.858, 9.552, 12.904], [5.701, 1.542, 7.961], [4.257, 2.122, 10.118], [1.657, 7.778, 9.744], [9.777, 0.232, 5.573], [0.228, 4.236, 11.665], [1.121, 2.605, 8.35], [9.596, 0.665, 13.297], [4.651, 5.591, 5.033], [5.046, 5.304, 8.188], [5.757, 1.38, 6.348], [9.736, 9.648, 9.587], [10.267, 6.33, 7.389], [5.556, 8.52, 18.667], [6.161, 8.542, 7.691], [0.676, 4.146, 8.193], [4.647, 9.172, 12.385], [8.3, 8.687, 6.021], [2.06, 7.514, 8.174], [2.782, 2.344, 5.957], [2.874, 0.21, 11.129], [6.246, 7.569, 5.248], [6.214, 5.723, 7.156], [1.077, 6.364, 10.282], [0.734, 9.116, 9.817], [10.296, 5.668, 10.994], [2.756, 3.814, 5.269], [6.211, 10.37, 5.874], [8.278, 1.25, 12.465], [10.495, 1.789, 7.508], [9.468, 9.701, 8.027], [2.093, 6.323, 5.864], [4.251, 1.66, 5.735], [4.546, 9.328, 9.588], [6.939, 2.134, 10.255], [6.432, 7.656, 10.264], [6.706, 8.83, 6.194], [8.045, 3.649, 5.89], [3.806, 9.351, 11.084], [6.926, 10.17, 10.933], [3.29, 5.213, 5.852], [7.669, 8.156, 12.593], [0.296, 1.683, 12.778], [4.639, 6.664, 8.95], [2.787, 1.743, 10.692], [5.582, 4.048, 9.054], [8.807, 8.535, 10.275], [9.819, 6.764, 12.099], [1.117, 7.121, 6.903], [7.881, 0.974, 10.913], [1.428, 1.684, 5.308], [7.371, 4.934, 5.061], [9.78, 4.975, 8.155], [1.035, 3.135, 12.588], [6.162, 5.963, 5.55], [6.855, 2.518, 5.913], [9.676, 9.382, 6.457], [8.59, 4.231, 7.33], [10.389, 1.69, 5.877], [5.431, 8.083, 9.064], [3.717, 4.89, 7.382], [0.492, 8.458, 6.211], [7.398, 8.624, 11.077], [9.324, 5.289, 9.705], [5.623, 2.441, 9.311], [9.236, 7.982, 13.086], [3.835, 8.878, 24.128], [3.938, 4.426, 18.511], [0.272, 2.598, 19.56], [3.151, 2.689, 18.934], [2.086, 2.477, 23.697], [2.086, 7.726, 23.695], [10.604, 4.224, 18.285], [7.338, 6.437, 24.064], [7.669, -0.06, 20.349], [3.835, 5.062, 22.597], [5.586, 7.726, 23.696], [3.737, 2.111, 15.516], [9.382, 0.247, 18.161], [2.301, 8.001, 18.338], [6.884, 0.615, 17.762], [0.339, 10.313, 22.596], [8.859, 5.575, 18.293], [1.969, 5.346, 18.511], [0.334, 3.628, 24.121], [5.584, 9.193, 22.308], [2.011, 1.415, 19.945], [7.415, 9.295, 18.647], [5.61, 6.906, 20.073], [0.404, 9.295, 18.721], [7.26, 4.188, 18.716], [4.308, 10.313, 17.113], [0.337, 6.438, 24.064], [3.837, 1.188, 24.07], [2.086, 3.942, 22.306], [3.745, 9.421, 18.845], [5.249, 1.522, 16.846], [9.088, 9.197, 22.304], [2.088, 1.215, 22.116], [9.089, 6.468, 22.109], [9.086, 2.475, 23.69], [0.337, 8.88, 24.121], [9.058, 1.354, 20.034], [7.333, 3.626, 24.117], [5.582, 1.214, 22.11], [7.337, 1.187, 24.06], [9.084, 6.706, 20.08], [2.098, 6.672, 20.082], [5.586, 6.465, 22.112], [0.461, 7.868, 20.196], [5.584, 2.476, 23.691], [9.085, 3.945, 22.302], [9.091, 1.217, 22.108], [0.335, 5.062, 22.595], [2.088, 6.464, 22.112], [7.336, 10.31, 22.595], [0.319, 0.08, 20.441], [3.836, 3.629, 24.123], [0.259, 5.657, 16.523], [7.335, 5.062, 22.595], [3.836, 10.311, 22.601], [10.698, 5.296, 20.332], [9.168, 8.148, 18.594], [2.776, 7.491, 15.159], [3.827, 5.263, 20.382], [3.633, 0.138, 20.389], [2.089, 9.19, 22.304], [9.087, 7.728, 23.692], [7.351, 5.355, 20.443], [3.836, 6.437, 24.067], [0.336, 1.187, 24.067], [5.583, 3.943, 22.301], [3.779, 7.839, 20.321], [7.336, 8.878, 24.12], [6.704, 1.666, 15.493], [0.951, 2.967, 16.943], [8.699, 3.167, 17.429], [7.374, 7.852, 20.236], [2.508, 2.757, 11.93], [7.63, 8.429, 16.691], [2.322, 3.451, 15.712], [5.311, 1.402, 13.155], [0.383, 8.393, 16.75], [7.77, 2.805, 19.934], [5.468, 8.405, 15.092], [1.933, 0.101, 18.404], [8.402, 1.378, 16.584], [5.654, 5.644, 18.485], [1.934, 6.781, 16.668], [9.295, 7.445, 14.563], [9.224, 7.285, 16.61], [1.958, 10.214, 15.313], [9.455, 0.814, 14.877], [3.188, 6.243, 12.85], [5.58, 3.205, 17.923], [3.347, 4.954, 16.504]]}, "run_times": ["melt and quench of 2 cells with the learned potential PET-MAD, 64 runs (162 atoms): 2,123 to 4,220 s each on 4 vCPUs (AMD EPYC, Intel Xeon).", "r²SCAN relaxation, 127 runs (162 atoms): 100 to 1,238 s each on 16 vCPUs (AMD EPYC, Intel Xeon).", "HSE06 single point, 4 runs (162 atoms): 411 to 592 s each on 16 vCPUs (AMD EPYC)."]}